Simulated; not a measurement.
{"formula": "Rb2YPuO6", "space_group": "Fm-3m", "property": "Bader charges", "method": {"name": "r²SCAN+U (U = 1 eV on Pu), with Bader's analysis of the density", "program": "our DFT code", "known_error": "In our tests on over 100 crystals, our DFT code's and VASP's mean charges of an element differed by 0.01 e in the median, and by about 0.3 e at most, in perchlorates, where our DFT code's match a calculation with all the electrons."}, "notes": ["A Bader charge is not an oxidation state: in a salt it's usually smaller, and in an alloy it also counts how the atoms share the space.", "Our own script averages the atoms' charges, and gives any maximum of the density on a bond between two like atoms of a non-metal or metalloid to those atoms.", "The values leave out spin–orbit coupling.", "The remaining notes are on the crystal's structure and ground state.", "With spin–orbit coupling a gap in r²SCAN+U is usually too narrow, so it needn't be nearer the real one than the gap without.", "r²SCAN+U can choose the wrong magnetic order, or give one to a crystal that really has none."], "caution": "The crystal's structure or ground state is in some doubt; see the notes after the results.", "values": {"mean_charges_e": {"Rb": 0.84, "Y": 2.26, "Pu": 2.77, "O": -1.12}, "mean_basin_volumes_Å3": {"Rb": 22.0, "Y": 12.7, "Pu": 12.8, "O": 14.6}}, "structure": {"cell": {"a": 8.567}, "sites": [["Rb", "8c", 0.25, 0.25, 0.25], ["Y", "4a", 0, 0, 0], ["Pu", "4b", 0.5, 0.5, 0.5], ["O", "24e", 0.2652, 0, 0]], "relaxed_in": "r²SCAN+U (U = 1 eV on Pu)", "starting_structure": "a calculated one from the Alexandria database"}, "ground_state": {"method": "r²SCAN+U", "program": "our DFT code", "energy_above_hull_meV_per_atom": 12, "magnetic_order": "antiferromagnetic"}, "notes_on_the_results": {"notes": ["The remaining notes are on the crystal's structure and ground state.", "The ground state's moments on plutonium are the spins alone, without the orbital moments that spin–orbit coupling brings. The real moments on plutonium, and their order, may be quite different, or they may vanish."]}, "run_times": {"this_property": ["Our DFT code, r²SCAN+U single point with Bader charges (20 atoms, 108 k-points, spin-polarised): 15 s on 16 vCPUs (AMD EPYC)."]}}